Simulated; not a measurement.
{"formula": "La5Zn2Sn", "space_group": "I4/mcm", "property": "orbital make-up of the electronic states", "method": {"name": "r²SCAN, with Löwdin's projections of the states", "program": "our DFT code", "known_error": "In our tests on 61 crystals, our DFT code and VASP agreed within 0.05 eV on a centre and 1 point on a share nine times in ten, but another choice of orbitals often changes a share by 10 to 60% of itself, and typically moves a centre by 0.1 eV, or by 0.3 for an early metal's d and 0.7 for a metal's p."}, "notes": ["Our DFT code projects the states on free atoms' orbitals, made orthogonal by Löwdin's method, and our own script averages over energy, so counts and shares are approximate.", "A shell's centre is the mean energy of the middle 80% of its filled states, over all its element's atoms, and its marks are the means around their 10% and 90% points. Its count includes its share of the bonds, so a formally empty shell has one too.", "In our tests against measurement (in arXiv:1505.05245 and arXiv:2007.11150), r²SCAN put the d states of Zn and Cd 1.6 to 3.2 eV too high.", "Energies are from the Fermi level, and states are counted down to −12 eV, or −17 for La 5d, Zn 3d, Sn 5s and Sn 5p. A shell may have gaps between its marks, so its centre is a mean and needn't be a level. Weight in a distant band can pull a mark far out, and the centre too.", "Densities of states are of both spins, and are converged to about 5%, except beside narrow peaks and in dips. Those at the Fermi level are averaged over about 0.1 eV, so beside a steep edge they take in its tail.", "The rest of the states lies in shells that aren't named, such as most elements' outer s, or in no orbital, as between the atoms. Most metals' empty p shells aren't projected on, so their neighbours' counts and shares take in part of that weight.", "The d shell of La is wide enough to take in part of the neighbours' states, so its weight in the filled states and at the Fermi level can be too high.", "The f shell of La is empty in the free atom, so its count is mixed in from other states, and its weight in the filled states and at the Fermi level depends much on the projection.", "These states are calculated without spin–orbit coupling, which would split Sn 5p.", "The remaining notes are on the crystal's structure and ground state.", "r²SCAN can give a metal moments that are too large, or that the real one lacks, and can choose the wrong order."], "caution": "The crystal's structure or ground state is in some doubt; see the notes after the results.", "structure": {"cell": {"a": 8.633, "c": 13.302}, "sites": [["La", "4c", 0, 0, 0], ["La", "16l", 0.1572, 0.6572, 0.3547], ["Zn", "8h", 0.1377, 0.6377, 0], ["Sn", "4a", 0, 0, 0.25]], "relaxed_in": "r²SCAN", "starting_structure": "a measured one from the Crystallography Open Database"}, "values": {"filled_shells": {"La 5d": {"electrons_per_atom": 2.4, "centre_eV": -1.24, "lower_mark_eV": -4.1, "upper_mark_eV": -0.2}, "La 4f": {"electrons_per_atom": 0.1, "centre_eV": -0.79, "lower_mark_eV": -3.2, "upper_mark_eV": -0.1}, "Zn 3d": {"electrons_per_atom": 9.9, "centre_eV": -7.1, "lower_mark_eV": -7.2, "upper_mark_eV": -7.0}, "Sn 5s": {"electrons_per_atom": 1.4, "centre_eV": -6.98, "lower_mark_eV": -7.2, "upper_mark_eV": -6.0}, "Sn 5p": {"electrons_per_atom": 3.0, "centre_eV": -1.65, "lower_mark_eV": -2.4, "upper_mark_eV": -0.5}}, "states_at_the_fermi_level_per_eV_per_atom": 0.73, "mean_states_per_eV_per_atom_in_ranges_from_the_fermi_level": {"−1.5 to 0 eV": 0.94, "−0.3 to 0 eV": 1.0, "0 to 0.3 eV": 0.8, "0 to 1.5 eV": 1.22}, "shares_at_the_fermi_level_percent": {"La 5d": 67, "La 4f": 8, "Sn 5p": 7, "the rest": 17}, "states_at_the_fermi_level_per_eV_per_atom_of_its_element": {"La 5d": 0.78, "La 4f": 0.097, "Zn 3d": 0.009, "Sn 5s": 0.024, "Sn 5p": 0.41}}, "ground_state": {"method": "r²SCAN", "program": "our DFT code", "energy_above_hull_meV_per_atom": 11, "magnetic_order": "ferromagnetic"}, "notes_on_the_results": {"notes": ["Within 1.5 eV of the Fermi level the density of states, per eV and atom and averaged over about 0.1 eV, is highest (1.83) at the upper end of that range. Within 1.5 eV of the Fermi level it is lowest (0.68) at the lower end of that range.", "The remaining notes are on the crystal's structure and ground state.", "Its cell's c ends 7% shorter than in the measured structure from which it began, which is beyond the usual error.", "Spin–orbit coupling takes the ground state's density of states at the Fermi level from 0.73 to 0.34 per eV per atom. So large a change may come from a sharp peak, and is then unreliable."]}, "run_times": {"this_property": ["Our DFT code, r²SCAN single point with density of states, 4 runs (16 atoms, 10×10×10 k-mesh for the density of states, spin-polarised): from 2.7 min (6×6×6 k-mesh) to 4.6 min (8×8×8 k-mesh) on 16 vCPUs, summing to 13 min."]}}